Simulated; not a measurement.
{"formula": "As2Te3", "space_group": "C2/m", "property": "relaxed structure and ground state", "method": {"name": "r²SCAN", "program": "VASP 6.6.1", "in_general": "The crystal is relaxed with density functional theory in VASP, a plane-wave PAW code, using r²SCAN, a meta-GGA functional, with spin. DFT starts from a learned potential's guess (PET-MAD or PET-OMat) where that lies near the starting structure, and from the starting structure too where the guess goes far. A few collinear magnetic orders are tried wherever a moment survives, and the relaxation keeps the starting symmetry unless such an order lowers it. All this is at 0 K, for perfectly ordered crystals, without zero-point energy, spin–orbit coupling, a Hubbard U or long-range dispersion forces. VASP gives the energies, forces and stresses, and our own optimiser moves the atoms and the cell, with the stress corrected for the finite cutoff.", "caveats": ["Spin–orbit coupling, which is left out, may narrow or close this gap. In our tests on 257 tellurides, pooled over methods from PBE and r²SCAN to hybrids and G₀W₀, it took 0.2 eV off the gap in the median, and up to 0.6."]}, "structure": {"cell": {"a": 15.045, "b": 4.029, "c": 10.179, "beta": 94.01}, "sites": [["As", "4i", 0.122, 0, 0.4336], ["As", "4i", 0.2926, 0, 0.8593], ["Te", "4i", 0.1318, 0, 0.9722], ["Te", "4i", 0.278, 0, 0.3318], ["Te", "4i", 0.4587, 0, 0.7111]], "relaxed_in": "r²SCAN", "starting_structure": "a measured one from the Crystallography Open Database", "before_relaxation": {"space_group": "C2/m", "cell": {"a": 14.337, "b": 4.015, "c": 9.887, "beta": 95.06}, "sites": [["As", "4i", 0.1129, 0, 0.4404], ["As", "4i", 0.299, 0, 0.8592], ["Te", "4i", 0.1253, 0, 0.9637], ["Te", "4i", 0.278, 0, 0.3406], ["Te", "4i", 0.4711, 0, 0.7116]]}}, "values": {"volume_Å3_per_atom": 30.77, "density_g_per_cm3": 5.75, "formation_energy_eV_per_atom": -0.004, "cohesive_energy_eV_per_atom": 2.51, "band_gap_eV": 0.51, "least_direct_gap_eV": 0.66, "magnetic_order": "none"}, "measured": ["Measured at 300 K: a = 14.337 Å, b = 4.015 Å, c = 9.887 Å and β = 95.06° (Morin et al., Inorganic Chemistry 54, 9936, 2015; COD 9017478). The relaxed volume is 8.6% larger. In the measured cell, the relaxed fractional coordinates put every atom within 0.18 Å of its measured place."], "notes_on_the_results": {"notes": ["Relaxed As₂Te₃: space group C2/m, 10 atoms in the primitive cell, 30.77 Å³ per atom, 5.75 g/cm³", "Neighbours: As1 has 3 Te (1 at 2.63 and 2 at 2.73 Å). As2 has 6 Te at 2.75 to 3.01 Å. Te1 has 3 As (1 at 2.75 and 2 at 2.83 Å). Te2 has 3 As (1 at 2.63 and 2 at 2.95 Å). Te3 has 3 As (2 at 2.73 and 1 at 3.01 Å).", "The strongest bonds, judged by their lengths, form chains, and the shortest contact between those is As–Te at 3.39 Å.", "DFT ends in this structure both from the starting structure and from a learned potential's guess.", "Formation energy: −0.004 eV per atom, from black As (space group Cmce, not its usual form) and trigonal Te (space group P3_121).", "Magnetism: no moments survive from a start with parallel spins.", "Band gap (r²SCAN): 0.51 eV, indirect, from a point near k = (1, 0.19, 0) to a point near k = (0.04, 0, 0.33). The least direct gap is 0.66 eV, at a point near k = (0, 0, 0.32). Spin–orbit coupling, which is left out, may narrow or close this gap. In our tests on 257 tellurides, pooled over methods from PBE and r²SCAN to hybrids and G₀W₀, it took 0.2 eV off the gap in the median, and up to 0.6. Here k is in the reciprocal axes of the conventional cell."]}, "run_times": {"this_calculation": ["VASP, r²SCAN single point, 2 runs (10 atoms, 25 k-points, spin-polarised, light settings): 4.4 to 4.9 min each on 4 vCPUs (Intel Xeon).", "The learned potential PET-OMat, finite-difference Hessian to precondition DFT's relaxation, 3 runs (10 atoms): 8 to 10 s each on 4 vCPUs, summing to 27 s.", "VASP, r²SCAN relaxation, 3 runs (10 atoms): from 3.1 min (81 k-points, 3 steps) to 7.7 min (40 k-points, 10 steps) on 16 vCPUs (AMD EPYC), summing to 15 min.", "VASP, r²SCAN single point with band energies (10 atoms, 80 k-points, bands at 246 k-points): 6.7 min on 16 vCPUs (AMD EPYC).", "Together these used 6.5 vCPU-hours."]}}